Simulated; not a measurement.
{"formula": "Nb3Al2C", "space_group": "P4_132", "property": "Bader charges", "method": {"name": "r²SCAN, with Bader's analysis of the density", "program": "our DFT code", "known_error": "In our tests on over 100 crystals, our DFT code's and VASP's mean charges of an element differed by 0.01 e in the median, and by about 0.3 e at most, in perchlorates, where our DFT code's match a calculation with all the electrons."}, "notes": ["A Bader charge is not an oxidation state: in a salt it's usually smaller, and in an alloy it also counts how the atoms share the space.", "Our own script averages the atoms' charges, and gives any maximum of the density on a bond between two like atoms of a non-metal or metalloid to those atoms.", "Electrons between the atoms, as in an electride, count as an atom's unless the density has a maximum there."], "structure": {"cell": {"a": 7.095}, "sites": [["Nb", "12d", 0.125, 0.2055, 0.4555], ["Al", "8c", 0.0707, 0.0707, 0.0707], ["C", "4a", 0.375, 0.375, 0.375]], "relaxed_in": "r²SCAN", "starting_structure": "a calculated one from the Materials Project"}, "values": {"mean_charges_e": {"Nb": 0.75, "Al": -0.21, "C": -1.84}, "mean_basin_volumes_Å3": {"Nb": 15.5, "Al": 15.7, "C": 11.4}}, "ground_state": {"method": "r²SCAN", "program": "our DFT code", "energy_above_hull_meV_per_atom": 0, "magnetic_order": "none"}, "run_times": {"this_property": ["Our DFT code, r²SCAN single point with Bader charges (24 atoms, 256 k-points): 64 s on 4 vCPUs (Intel Xeon)."]}}